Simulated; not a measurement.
{"formula": "C14H12CdN4O2S2", "space_group": "P-1", "property": "electric field gradients and quadrupole couplings", "method": {"name": "r²SCAN+rVV10", "program": "dft", "known_error": "In our tests on 74 crystals, 83 quadrupole couplings of various elements lay typically 10% from the measured ones, and within 25% four times in five, though small ones can be far off."}, "notes": ["The gradients are for atoms at rest. Vzz is the tensor's principal value of largest size. A coupling is the size of eQVzz/h, for the isotope's tabulated quadrupole moment Q (Stone, IAEA, INDC(NDS)-0833, 2021). A site's number counts its element's sites in the structure's order.", "Our tests had no ²H, and no ¹⁴N in a molecule. Where water or a CH₃, NH₃ or NH₄ group turns, a measured coupling is an average, and can be far smaller.", "The remaining notes are on the crystal's structure and ground state.", "In a crystal of molecules, the gap in r²SCAN+rVV10 was typically 35 to 45% narrower than by G₀W₀ in our tests."], "caution": "Some of these results are doubtful; see the notes after them.", "values": {"sites": {"Cd": {"Vzz_1e21_V_per_m2": 7.25, "asymmetry": 0.15}, "C1": {"Vzz_1e21_V_per_m2": 2.56, "asymmetry": 0.66}, "C2": {"Vzz_1e21_V_per_m2": 2.79, "asymmetry": 0.95}, "C3": {"Vzz_1e21_V_per_m2": 3.18, "asymmetry": 0.75}, "C4": {"Vzz_1e21_V_per_m2": -3.23, "asymmetry": 0.05}, "C5": {"Vzz_1e21_V_per_m2": 3.17, "asymmetry": 0.19}, "C6": {"Vzz_1e21_V_per_m2": 4.68, "asymmetry": 0.1}, "C7": {"Vzz_1e21_V_per_m2": 3.08, "asymmetry": 0.05}, "C8": {"Vzz_1e21_V_per_m2": 3.99, "asymmetry": 0.04}, "C9": {"Vzz_1e21_V_per_m2": -3.08, "asymmetry": 0.03}, "C10": {"Vzz_1e21_V_per_m2": 2.58, "asymmetry": 0.68}, "C11": {"Vzz_1e21_V_per_m2": 3.22, "asymmetry": 0.17}, "C12": {"Vzz_1e21_V_per_m2": 3.15, "asymmetry": 0.04}, "C13": {"Vzz_1e21_V_per_m2": 3.98, "asymmetry": 0.02}, "C14": {"Vzz_1e21_V_per_m2": 3.01, "asymmetry": 0.85}, "O1": {"Vzz_1e21_V_per_m2": 16.2, "asymmetry": 0.86, "isotope": "17O", "quadrupole_coupling_size_MHz": 10.0, "highest_NQR_line_MHz": 2.71}, "O2": {"Vzz_1e21_V_per_m2": 17.3, "asymmetry": 0.96, "isotope": "17O", "quadrupole_coupling_size_MHz": 10.7, "highest_NQR_line_MHz": 2.86}, "N1": {"Vzz_1e21_V_per_m2": -7.82, "asymmetry": 0.16, "Vzz_axis": "at 59° to its shortest bond (to C)", "isotope": "14N", "quadrupole_coupling_size_MHz": 3.86, "highest_NQR_line_MHz": 3.05}, "N2": {"Vzz_1e21_V_per_m2": -3.62, "asymmetry": 0.22, "Vzz_axis": "towards a neighbouring C", "isotope": "14N", "quadrupole_coupling_size_MHz": 1.79, "highest_NQR_line_MHz": 1.44}, "N3": {"Vzz_1e21_V_per_m2": -4.8, "asymmetry": 0.24, "Vzz_axis": "towards a neighbouring C", "isotope": "14N", "quadrupole_coupling_size_MHz": 2.37, "highest_NQR_line_MHz": 1.92}, "N4": {"Vzz_1e21_V_per_m2": -7.25, "asymmetry": 0.15, "Vzz_axis": "at 59° to its shortest bond (to C)", "isotope": "14N", "quadrupole_coupling_size_MHz": 3.58, "highest_NQR_line_MHz": 2.82}, "H1": {"Vzz_1e21_V_per_m2": 2.86, "asymmetry": 0.16, "isotope": "2H", "quadrupole_coupling_size_MHz": 0.197, "highest_NQR_line_MHz": 0.156}, "H2": {"Vzz_1e21_V_per_m2": 2.74, "asymmetry": 0.08, "isotope": "2H", "quadrupole_coupling_size_MHz": 0.189, "highest_NQR_line_MHz": 0.145}, "H3": {"Vzz_1e21_V_per_m2": 2.76, "asymmetry": 0.04, "isotope": "2H", "quadrupole_coupling_size_MHz": 0.191, "highest_NQR_line_MHz": 0.145}, "H4": {"Vzz_1e21_V_per_m2": 2.75, "asymmetry": 0.1, "isotope": "2H", "quadrupole_coupling_size_MHz": 0.19, "highest_NQR_line_MHz": 0.147}, "H5": {"Vzz_1e21_V_per_m2": 2.75, "asymmetry": 0.1, "isotope": "2H", "quadrupole_coupling_size_MHz": 0.19, "highest_NQR_line_MHz": 0.147}, "H6": {"Vzz_1e21_V_per_m2": 2.88, "asymmetry": 0.06, "isotope": "2H", "quadrupole_coupling_size_MHz": 0.199, "highest_NQR_line_MHz": 0.152}, "H7": {"Vzz_1e21_V_per_m2": 2.89, "asymmetry": 0.05, "isotope": "2H", "quadrupole_coupling_size_MHz": 0.199, "highest_NQR_line_MHz": 0.152}, "H8": {"Vzz_1e21_V_per_m2": 2.86, "asymmetry": 0.05, "isotope": "2H", "quadrupole_coupling_size_MHz": 0.198, "highest_NQR_line_MHz": 0.151}, "H9": {"Vzz_1e21_V_per_m2": 2.7, "asymmetry": 0.1, "isotope": "2H", "quadrupole_coupling_size_MHz": 0.187, "highest_NQR_line_MHz": 0.145}, "H10": {"Vzz_1e21_V_per_m2": 2.78, "asymmetry": 0.03, "isotope": "2H", "quadrupole_coupling_size_MHz": 0.192, "highest_NQR_line_MHz": 0.145}, "H11": {"Vzz_1e21_V_per_m2": 2.88, "asymmetry": 0.05, "isotope": "2H", "quadrupole_coupling_size_MHz": 0.199, "highest_NQR_line_MHz": 0.152}, "H12": {"Vzz_1e21_V_per_m2": 2.75, "asymmetry": 0.08, "isotope": "2H", "quadrupole_coupling_size_MHz": 0.19, "highest_NQR_line_MHz": 0.146}, "S1": {"Vzz_1e21_V_per_m2": 20.7, "asymmetry": 0.37, "isotope": "33S", "quadrupole_coupling_size_MHz": 34.7, "highest_NQR_line_MHz": 17.7}, "S2": {"Vzz_1e21_V_per_m2": 21.4, "asymmetry": 0.39, "isotope": "33S", "quadrupole_coupling_size_MHz": 35.8, "highest_NQR_line_MHz": 18.4}}}, "structure": {"cell": {"a": 8.351, "b": 9.727, "c": 10.595, "alpha": 101.21, "beta": 108.76, "gamma": 93.96}, "sites": [["Cd", "2i", 0.186, 0.1723, 0.4113], ["C", "2i", 0.0217, 0.7556, 0.8731], ["C", "2i", 0.1125, 0.3739, 0.209], ["C", "2i", 0.1252, 0.9836, 0.8781], ["C", "2i", 0.1297, 0.8718, 0.4654], ["C", "2i", 0.1477, 0.7554, 0.996], ["C", "2i", 0.2061, 0.518, 0.4398], ["C", "2i", 0.2599, 0.9903, 0.9981], ["C", "2i", 0.2707, 0.8747, 0.0578], ["C", "2i", 0.2638, 0.3337, 0.7353], ["C", "2i", 0.2896, 0.3389, 0.2133], ["C", "2i", 0.3682, 0.383, 0.1281], ["C", "2i", 0.3937, 0.7303, 0.7681], ["C", "2i", 0.4709, 0.6526, 0.8624], ["C", "2i", 0.483, 0.7729, 0.6891], ["O", "2i", 0.0854, 0.4911, 0.1556], ["O", "2i", 0.1011, 0.394, 0.3438], ["N", "2i", 0.0098, 0.8681, 0.8168], ["N", "2i", 0.0528, 0.8439, 0.5342], ["N", "2i", 0.1742, 0.3841, 0.791], ["N", "2i", 0.3616, 0.2608, 0.3014], ["H", "2i", 0.017, 0.4709, 0.8311], ["H", "2i", 0.1092, 0.0718, 0.8282], ["H", "2i", 0.1501, 0.6643, 0.041], ["H", "2i", 0.178, 0.6116, 0.3994], ["H", "2i", 0.1729, 0.5247, 0.5319], ["H", "2i", 0.3033, 0.443, 0.0559], ["H", "2i", 0.3541, 0.0841, 0.0428], ["H", "2i", 0.2667, 0.7575, 0.7544], ["H", "2i", 0.3418, 0.5085, 0.4632], ["H", "2i", 0.3752, 0.8757, 0.1509], ["H", "2i", 0.4056, 0.619, 0.9268], ["H", "2i", 0.43, 0.8357, 0.6155], ["S", "2i", 0.2428, 0.9058, 0.372], ["S", "2i", 0.3977, 0.2661, 0.6637]], "relaxed_in": "r²SCAN+rVV10", "starting_structure": "a measured one from the Crystallography Open Database"}, "ground_state": {"method": "r²SCAN+rVV10", "program": "dft", "energy_above_hull_meV_per_atom": 262, "magnetic_order": "none"}, "notes_on_the_results": {"notes": ["By Löwdin's projections, N1's p orbital along the axis of Vzz holds 1.60 electrons, and the two across it 1.18 each on average; N3's p orbital along the axis of Vzz holds 1.44 electrons, and the two across it 1.21 each on average; N4's p orbital along the axis of Vzz holds 1.59 electrons, and the two across it 1.19 each on average. These counts move charge from anions to cations, so they compare only between sites with like neighbours, and to about 0.03 electron. In our tests such counts followed large changes of a gradient, but not always those of about 10%.", "Where the asymmetry is near 1, Vzz's sign and axis say little.", "The remaining notes are on the crystal's structure and ground state.", "Its volume ends 6% smaller than in the measured structure from which it began. The calculation leaves out thermal and zero-point expansion."]}, "run_times": {"this_property": ["r²SCAN+rVV10 single point with electric field gradients (70 atoms, 60 k-points): 19 s on 16 vCPUs (AMD EPYC).", "r²SCAN+rVV10 single point (70 atoms, 60 k-points): 2.0 min on 16 vCPUs (Intel Xeon).", "Together these used 38 vCPU-minutes."]}}